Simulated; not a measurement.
{"formula": "In2Te3", "space_group": "Imm2", "property": "the electronic and static permittivities, Born charges and optical vibrations at Γ", "method": {"name": "the dielectric response, starting from the crystal as relaxed in PBE0", "program": "our DFT code", "as_run": ["Our DFT code calculated the response to a field and the vibrations at Γ by perturbation theory in PBE0, for the relaxed crystal. The force constants come from a coarser k-mesh than usual, and are corrected by the change that r²SCAN shows between the two."], "in_general": "Perturbation theory gives the electronic permittivity and, except in most magnets, the Born charges. Where it can't take the ground state's functional, another stands in. Harmonic vibrations give the ions' part. Against measurements, r²SCAN's electronic permittivity was typically 5% off (HSE06's 2%), at worst 31% high or 66% low, and the top frequency 3%. Across 120 crystals, r²SCAN's static permittivity was typically 4% off below 20, and 21% above. Our DFT code gives the electrons' response and force constants. A repeat uses VASP. Our own scripts take slopes where runs give only forces or Berry phases, impose symmetry and sum rules, find the modes, and apply Gonze and Lee's formulas.", "caveats": ["The real crystal is zinc blende with a third of its In sites empty, at random or in a large superstructure. This is a small ordered model of it, in Imm2."]}, "notes": ["Our DFT code calculated the response to a field and the vibrations at Γ by perturbation theory in PBE0, for the relaxed crystal. The force constants come from a coarser k-mesh than usual, and are corrected by the change that r²SCAN shows between the two."], "caution": "Some of these results are doubtful; see the notes after them.", "structure": {"cell": {"a": 4.411, "b": 13.318, "c": 6.336}, "sites": [["In", "4d", 0, 0.1601, 0], ["Te", "2a", 0, 0, 0.2689], ["Te", "4d", 0, 0.3461, 0.2153]], "relaxed_in": "PBE0", "starting_structure": "a calculated one from the Materials Project"}, "values": {"electronic_permittivity": null, "static_permittivity": null, "refractive_index": null, "birefringence": null, "lowest_optical_vibration_at_Γ_in_cm⁻¹": null, "highest_vibration_at_Γ_without_the_longitudinal_shift_in_cm⁻¹": null, "highest_vibration_at_Γ_with_the_longitudinal_shift_in_cm⁻¹": null}, "notes_on_the_results": {"notes": ["This tool's values are printed only as calculated, and are too unsure to count as results. The response to a field didn't converge with the k-points of our usual mesh, nor with those of a finer one.", "Electronic permittivity ε∞, with the ions held: 7.74 along a, 7.92 along b and 7.67 along c, with a mean of 7.78. Well below the gap and above the vibrations, the mean gives a refractive index of 2.789, and the birefringence is 0.044.", "Born charges in e, as means over directions: In +2.78, Te1 −1.60 (principal values −2.53, −1.53 and −0.75), Te2 −1.98 (principal values −2.56, −2.48 and −0.90). For a shift and a field along c they are +2.58, −1.53 and −1.82.", "Static permittivity, with the ions free and the cell held: 14.3 along a, 10.2 along b and 10.1 along c, with a mean of 11.5. Of the 3.73 that the ions add to the mean, 1.14 comes from the vibration at 139 cm⁻¹ (kinetic energy 51% In and 49% Te), 1.04 from that at 26 cm⁻¹ (89% Te and 11% In) and 0.55 from that at 161 cm⁻¹ (53% Te and 47% In). The polar vibrations' mean frequency, weighted by what each adds and taken over inverse squares, is 48 cm⁻¹.", "Optical vibrations at Γ, without the longitudinal shift, in cm⁻¹: 26*, 49, 64*, 74*, 95*, 133*, 139*, 140, 160*, 161*, 184*, 187*. Those marked * are infrared-active. The lowest one's kinetic energy is 89% Te and 11% In, and the highest one's 62% In and 38% Te. With the field that a long polar wave brings, the highest frequency in any direction is 201 cm⁻¹, and that vibration's kinetic energy is 56% In and 44% Te."], "on_the_method": {"caveats": ["This tool's values are printed only as calculated, and are too unsure to count as results."]}}, "run_times": {"this_calculation": ["Our DFT code, PBE0 DFPT Γ-point phonons with their ground state (5 atoms, 72 k-points): 13 min on 32 vCPUs (Intel Xeon).", "Our DFT code, r²SCAN DFPT Γ-point phonons with their ground state, 2 runs (5 atoms): 1.9 min (72 k-points) and 2.6 min (192 k-points) on 16 vCPUs.", "Our DFT code, PBE0 single point (5 atoms, 48 k-points): 91 s on 16 vCPUs (Intel Xeon).", "Our DFT code, PBE0 DFPT permittivity and Born charges with their ground state (5 atoms, 48 k-points): 6.8 min on 16 vCPUs (AMD EPYC).", "Our DFT code, PBE0 DFPT permittivity and Born charges with their ground state (5 atoms, 243 k-points): 20 min on 32 vCPUs (Intel Xeon).", "Our DFT code, r²SCAN DFPT permittivity and Born charges with their ground state (5 atoms, 48 k-points): 2.3 min on 4 vCPUs (Intel Xeon).", "Our DFT code, r²SCAN DFPT permittivity and Born charges with their ground state, 2 runs (5 atoms): 86 s (243 k-points) and 23 min (192 k-points, 2,288-point k-mesh for the field's response in a reduced basis, 4,576-point k-mesh for the sum of the electric susceptibility) on 16 vCPUs.", "Together these used 28 vCPU-hours."]}}